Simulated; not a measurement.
{"formula": "CsSnI3", "space_group": "P4/mbm", "property": "surface energy and band edges", "of": {"face": "(1 1 0)", "termination": "half a plane of Sn2I2, with I at 0.67 Å beneath it as cut"}, "method": {"name": "r²SCAN+rVV10 on a slab, with HSE06 for the band edges that are marked so", "program": "dft", "known_error": "In our tests on ten faces, ionisation energies were on average 0.4 eV off in HSE06 and 0.8 in r²SCAN, and up to 1.1 and 1.7 too low (MgO), and seven faces' affinities 0.3 and 0.4 eV off on average, and up to 0.9 and 1.2; the surface energy is untested."}, "notes": ["The cut leaves half of one plane on each side, and a face that ends in a whole plane can have very different values.", "The cut breaks 5.3 Cs–I (4.28 Å) and 5.3 Sn–I (3.10 Å) bonds per nm², for the two new faces together.", "The slab is bare and stoichiometric. A learned potential (PET-OMat) chose its cut and starting positions, from which r²SCAN+rVV10 relaxed it, with its middle held. A reconstruction may have been missed.", "The remaining notes are on the crystal's structure and ground state.", "A real form can lie above another if it is made at high pressure or temperature. DFT can also misrank two forms, as r²SCAN puts rutile above anatase, and hcp Co above bcc.", "The ground state's two gaps alone don't show whether spin–orbit coupling has inverted the bands.", "With spin–orbit coupling a gap in r²SCAN+rVV10 is usually too narrow, unless the bands are inverted, so it needn't be nearer the real one than the gap without."], "caution": "Some of these results are doubtful; see the notes after them.", "values": {"surface_energy_J_per_m2": 0.18, "ionisation_energy_eV": 4.34, "electron_affinity_eV": 3.87, "ionisation_energy_hse06_eV": 4.46, "electron_affinity_hse06_eV": 3.75, "gap_at_face_eV": 0.48, "tensile_surface_stress_averaged_over_directions_N_per_m": 0.0, "outer_atoms_move_out_from_slab_middle_A": {"Sn": -0.21, "I": -0.52}}, "measured": ["Measured on CsSnI3 (Pnma): ionisation energy 5.63 eV (powder, He I UPS after Ar sputtering)."], "structure": {"cell": {"a": 8.567, "c": 6.254}, "sites": [["Cs", "2c", 0, 0.5, 0.5], ["Sn", "2a", 0, 0, 0], ["I", "2b", 0, 0, 0.5], ["I", "4g", 0.1946, 0.6946, 0]], "relaxed_in": "r²SCAN+rVV10", "starting_structure": "a measured one from the Crystallography Open Database", "slab": {"atoms": 40, "thickness_A": 24.2, "surface_cell": {"a": 6.25, "b": 12.12, "gamma": 90.0}}}, "ground_state": {"method": "r²SCAN+rVV10", "program": "dft", "energy_above_hull_meV_per_atom": 20, "magnetic_order": "none"}, "notes_on_the_results": {"notes": ["The values leave out spin–orbit coupling, which takes the crystal's gap from 0.48 to 0.25 eV, and can move both band edges. If it inverts the bands, the real face may have states that cross the gap.", "Another cut of this face, which the learned potential puts about as low or lower, wasn't calculated to the end or failed a check.", "The remaining notes are on the crystal's structure and ground state.", "The crystal lies 20 meV per atom above another structure of this formula, a measured one (COD 4117956) in space group Pnma.", "In r²SCAN+rVV10, a gap as narrow as this crystal's is often half the real one, or less."]}, "run_times": {"this_property": ["The learned potential PET-OMat, first guess at the structure, which DFT may not use (10 atoms): 9 s on 4 vCPUs (AMD EPYC).", "The learned potential PET-OMat, screening and relaxations of candidate slabs, 3 runs (at most 128 atoms): from 36 s (1 face) to 4.2 min (12 faces) on 16 vCPUs, summing to 6.4 min.", "r²SCAN+rVV10 relaxation in a fixed cell, 2 runs (20 atoms, cell with vacuum): 2.2 min (12 k-points, 7 steps) and 5.0 min (9 k-points, 8 steps) on 4 vCPUs (Intel Xeon).", "r²SCAN+rVV10 relaxation in a fixed cell, 5 runs (cell with vacuum): from 26 s (30 atoms, 9 k-points, 5 steps) to 3.9 min (40 atoms, 8 k-points, 7 steps) on 16 vCPUs, summing to 6.6 min.", "r²SCAN+rVV10 single point, 7 runs: from 9 s (10 atoms, 80 k-points) to 1.9 min (20 atoms, 20 k-points, cell with vacuum) on 4 vCPUs, summing to 5.2 min.", "r²SCAN+rVV10 single point, 7 runs (cell with vacuum): from 22 s (30 atoms, 20 k-points) to 43 s (30 atoms, 15 k-points) on 16 vCPUs, summing to 3.5 min.", "r²SCAN+rVV10 single point with band energies, 3 runs (cell with vacuum): from 46 s (30 atoms, 20 k-points, bands at 16 k-points) to 1.8 min (30 atoms, 16 k-points, bands at 16 k-points) on 16 vCPUs, summing to 3.6 min.", "r²SCAN+rVV10 single point with band energies (10 atoms, 54 k-points, bands at 1 k-point): 33 s on 4 vCPUs (Intel Xeon).", "HSE06 single point with band energies (10 atoms, 54 k-points, bands at 2 k-points): 20 s on 32 vCPUs (AMD EPYC).", "HSE06 single point, 3 runs (cell with vacuum): from 47 s (20 atoms, 4 k-points) to 4.5 min (30 atoms, 6 k-points) on 16 vCPUs, summing to 6.8 min.", "Together these used 8.2 vCPU-hours.", "These runs were for 4 cuts of its faces together."]}}